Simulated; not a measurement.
{"formula": "Mg14HfNb", "space_group": "Amm2", "property": "magnetic ground state among collinear orders", "method": {"name": "r²SCAN", "program": "dft", "known_error": "On metals with no moment on V to Ni or in an f shell in our tests, it told rightly whether a magnet has a net moment or is an antiferromagnet in 4 of 7, gave moments to 7 of 18 that have no magnetic order, and made weak magnets' moments several times too large. Its competing phases and elements may have used any of our builds. Put on one zero, their energies agreed within 0.13 meV per atom in nine of ten, but about one magnetic run in fifty ended in another state."}, "notes": ["The moments are spins alone, and a site's is that within a sphere whose radius is about 0.4 of its atom's shortest bond.", "The values with spin–orbit coupling rest on a further run, with no atom moved and the spins started along c. All the others leave it out.", "r²SCAN can give a metal moments that are too large, or that the real one lacks, and can choose the wrong order."], "caution": "Some of these results are doubtful; see the notes after them.", "structure": {"cell": {"a": 10.229, "b": 6.094, "c": 11.229}, "sites": [["Mg", "2a", 0, 0, 0], ["Mg", "2a", 0, 0, 0.4985], ["Mg", "4c", 0.25, 0, 0.6568], ["Mg", "4c", 0.2577, 0, 0.1555], ["Mg", "4d", 0, 0.2492, 0.2494], ["Mg", "4e", 0.5, 0.248, 0.7536], ["Mg", "8f", 0.2549, 0.248, 0.9124], ["Hf", "2b", 0.5, 0, 0.5019], ["Nb", "2b", 0.5, 0, 0.0016]], "relaxed_in": "r²SCAN", "starting_structure": "a calculated one from the Alexandria database"}, "values": {"magnetic_order": "antiferromagnetic", "kind_of_order_is_decided_in_this_method": true, "net_moment_μB_per_formula_unit": 0.0, "site_moments_μB": {"Hf": [0.21, -0.21], "Nb": [1.16, -1.16]}, "with_spin_orbit": {"sizes_of_spin_moments_μB": {"Hf": 0.2, "Nb": 1.18}}, "without_it_on_the_same_k_points": {"sizes_of_spin_moments_μB": {"Hf": 0.2, "Nb": 1.2}}, "list_of_orders": [{"order": "the ground state's order (spins opposed in none of the Nb–Nb pairs at 6.10 Å, all at 6.39 Å and all at 10.20 Å)", "energy_meV_per_magnetic_atom": -31}, {"order": "spins opposed in none of the Nb–Nb pairs at 6.10 Å, all at 6.39 Å and none at 10.20 Å", "energy_meV_per_magnetic_atom": -21}, {"order": "parallel spins (0.9 μB on Nb)", "energy_meV_per_magnetic_atom": 0}, {"order": "spins opposed in none of the Nb–Nb pairs at 6.10 Å, none at 6.39 Å and all at 10.20 Å (0.5 μB on Nb)", "energy_meV_per_magnetic_atom": 3.1}, {"order": "spins opposed in all of the Nb–Nb pairs at 6.10 Å, half at 6.39 Å and none at 10.20 Å (0.3 μB on Nb)", "energy_meV_per_magnetic_atom": 9.6}]}, "ground_state": {"method": "r²SCAN", "program": "dft", "energy_above_hull_meV_per_atom": 97}, "notes_on_the_results": {"notes": ["By their coarse meshes of k-points, the list's energies can be several meV off.", "Learned potentials relaxed some other structures of this formula and put them higher, and DFT didn't calculate them, so one may still be lower.", "Spins are parallel out to 6.09 Å, and opposed in all of the Nb–Nb pairs at 6.39 Å. The spins form alternating (102) layers, 4.9 Å apart.", "This is the lowest state found from eight collinear starts. The list's distances and energies, per Nb, are from rougher runs with fewer k-points, on the structure relaxed from parallel spins. With the two compared states relaxed and with the full k-points, this state lies 36 meV per Nb below parallel spins. The list leaves out the state without moments, which lies at +5.8."]}}